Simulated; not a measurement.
{"material": "Au on InGaP₂(001)", "family": "semiconductors under one contact", "design": {"semiconductor": "InGaP2", "face": "(001)", "contact": "Au"}, "name": "Au on InGaP₂(001)", "semiconductor": "InGaP2", "semiconductor_face": "(001)", "contact": "Au", "contact_structure": "fcc", "contact_space_group": "Fm-3m", "spin": "none, so any magnetic order is left out", "terminating_element": null, "segregated_element": null, "method": "Periodic cells of alternating semiconductor and contact, each with two interfaces and its own orientation of the contact, which takes the strain. The learned potential PET-MAD chose each cell's endings and arrangement. Our DFT code then relaxed all but the semiconductor's middle in r²SCAN (PAW, 480 eV). A barrier joins r²SCAN's Fermi level to the bulk's HSE06 band edges through the electrostatic potential in that middle, with spin–orbit coupling in the valence edge. It and the interface energy are means of the cell's two interfaces. The interface energy is against the bulk semiconductor and the strained contact, whose strain energy is the learned potential's, at the chemical potentials given, which are in the middle of any range that is left free, and against the pure element for any added atoms. That with no reservoir has each cell at the potentials that favour it least, of those that the two crystals allow with the difference between the two mixed elements held as given. A relaxation has settled once its forces are under 0.12 eV/Å and the next step promises under 0.03 eV, or once they are under 0.35 eV/Å and two steps have gained under 0.03 eV.", "check_against_measurements": {"summary": "The calculated electron barriers were compared with 84 published values, for cleanly laid metals and a few silicides on 16 semiconductors, and their difference between two semiconductors under one contact was 0.42 eV off (root mean square), or 0.38 eV without two partly finished cases. Diamond, SiC, GaN and ZnO were then set aside, as their barriers had been 0.6 to 1.2 eV off in separate checks of changing the contact, and on the other eleven it was 0.30 eV off, against 0.58 eV for predicting none, with barriers that were 0.16 eV too low on average, and nearly 0.4 eV on ZnS, ZnTe and CdTe. The difference between two contacts on one III–V crystal was worse than predicting none, and so was that between two nitrides or other such compounds on Si or Ge. On Ge, counting a later comparison, six of the seven contacts that were calculated under 0.35 eV measure 0.49 to 0.60. The ordered alloys, InAs, GaSb, AlSb, AlP, BP, BAs, BeTe, CdSe, the polar faces of CdS, compound contacts on any of these but Si and Ge, hole barriers, interface energies and the effect of changing the face are unchecked.", "properties": {"electron barrier": {"bar": "missed, with an error in a change of 0.42 eV, against a bar of 0.40 and 1.50 for predicting no change, once two partly finished cases are counted", "least_change_taken_as_resolved": "0.45 eV"}}, "failed": {"a barrier's change between two contacts on one III–V crystal": "an error in a change of 0.22 eV, against a bar of 0.40 and 0.17 for predicting no change", "a barrier's change between two nitrides or other such compounds on Si or Ge": "an error in a change of 0.36 eV, against a bar of 0.40 and 0.26 for predicting no change"}}, "notes": ["every interface is clean and at 0 K; the search lets the outer 3 to 4 Å of each crystal mix, which for a reactive metal can take up most or all of the contact, as that may be only 11 Å thick", "the search is short and can miss the lowest arrangement, and the barriers have no image lowering or band bending", "the k-mesh is shifted to leave out the zone's centre, so states at a band's very edge aren't sampled; a negative barrier means that the Fermi level lies in the band, and its size is rough", "VASP supplied the band edges' small steps from the k-mesh to the true extrema, and the spin–orbit shift", "the two mixed elements' chemical potentials differ as the energies of formation of InP and GaP do, or as nearly as the contact allows", "InGaP₂ is an ordered crystal, which stands for the alloy with equal parts"], "caution": "Some of these results are doubtful; see the notes after them.", "electron_barrier_eV": 0.98, "hole_barrier_eV": 0.75, "hse06_band_gap_eV": 1.73, "interface_energy_J_per_m2": 0.38, "interface_energy_with_no_reservoir_J_per_m2": 0.59, "values_are": "means over the cells", "cells_without_a_result": 0, "barrier_standard_error_eV": 0.07, "barrier_standard_error_is": "from the 0.14 eV by which such a contact's cells usually scatter", "chemical_potentials_against_the_elements_eV": {"In": -0.35, "Ga": -0.64, "P": -0.35, "Au": 0.0}, "cells": [{"contact_face": "(100)", "contact_strains_percent": [-3.0, -3.0], "area_angstrom2": 64.1, "formula": "Au56Ga16In20P32", "electron_barrier_eV": 0.96, "hole_barrier_eV": 0.78, "interface_energy_J_per_m2": 0.23, "k_mesh": [4, 4, 1], "largest_force_eV_per_angstrom": 0.037, "relaxation_settled": true, "thickest_mixed_layer_angstrom": 0.0, "contact_atoms": 56, "contact_atoms_over_3.6_angstrom_from_the_semiconductors": 40, "structure_from_the_learned_potential": {"lattice_angstrom": [[8.004, 0.0, 0.0], [0.0, 8.004, 0.0], [0.008, 3.978, 40.27]], "species": ["Au", "Au", "Au", "Au", "Au", "Au", "Au", "Au", "Au", "Au", "Au", "Au", "Au", "Au", "Au", "Au", "In", "In", "In", "In", "P", "P", "P", "P", "Ga", "Ga", "Ga", "Ga", "P", "P", "P", "P", "In", "In", "In", "In", "P", "P", "P", "P", "Ga", "Ga", "Ga", "Ga", "P", "P", "P", "P", "In", "In", "In", "In", "P", "P", "P", "P", "Ga", "Ga", "Ga", "Ga", "P", "P", "P", "P", "In", "In", "In", "In", "P", "P", "P", "P", "Ga", "Ga", "Ga", "Ga", "P", "P", "P", "P", "In", "In", "In", "In", "Au", "Au", "Au", "Au", "Au", "Au", "Au", "Au", "Au", "Au", "Au", "Au", "Au", "Au", "Au", "Au", "Au", "Au", "Au", "Au", "Au", "Au", "Au", "Au", "Au", "Au", "Au", "Au", "Au", "Au", "Au", "Au", "Au", "Au", "Au", "Au", "Au", "Au", "Au", "Au"], "cartesian_positions_angstrom": [[4.004, 0.006, -14.231], [0.002, 0.006, -14.231], [4.004, 4.008, -14.231], [0.002, 4.008, -14.231], [2.003, 6.01, -14.215], [2.003, 2.008, -14.215], [6.005, 2.008, -14.215], [6.005, 6.01, -14.215], [4.003, 6.012, -12.104], [0.001, 6.012, -12.104], [4.003, 2.009, -12.104], [0.001, 2.01, -12.104], [6.004, 4.011, -11.871], [2.002, 4.011, -11.871], [6.004, 0.008, -11.871], [2.002, 0.008, -11.871], [6.004, 6.011, -9.942], [2.002, 6.011, -9.942], [6.004, 2.009, -9.942], [2.002, 2.009, -9.942], [0.001, 6.007, -8.335], [4.003, 6.007, -8.335], [4.003, 2.005, -8.335], [8.005, 2.005, -8.335], [0.004, 0.004, -7.022], [0.003, 4.006, -7.023], [4.006, 8.008, -7.022], [4.006, 4.006, -7.022], [6.007, 0.0, -5.716], [6.007, 4.002, -5.716], [2.005, 8.004, -5.716], [2.005, 4.002, -5.716], [6.003, 6.003, -4.164], [6.003, 2.001, -4.164], [2.001, 6.003, -4.164], [2.001, 2.001, -4.164], [8.004, 6.003, -2.616], [0.0, 2.001, -2.616], [4.002, 6.003, -2.616], [4.002, 2.001, -2.616], [0.0, 0.0, -1.308], [0.0, 4.002, -1.308], [4.002, 8.004, -1.308], [4.002, 4.002, -1.308], [6.003, 0.0, 0.0], [6.003, 4.002, 0.0], [2.001, 8.004, 0.0], [2.001, 4.002, 0.0], [6.003, 6.003, 1.549], [6.003, 2.001, 1.549], [2.001, 6.003, 1.549], [2.001, 2.001, 1.549], [8.004, 6.003, 3.098], [0.0, 2.001, 3.098], [4.002, 6.003, 3.098], [4.002, 2.001, 3.098], [0.0, 0.0, 4.406], [0.0, 4.002, 4.406], [4.002, 8.004, 4.406], [4.002, 4.002, 4.406], [6.004, -0.007, 5.71], [6.004, 3.998, 5.71], [2.002, 7.998, 5.71], [2.002, 3.998, 5.71], [6.001, 1.996, 7.262], [1.999, 1.996, 7.262], [1.998, 5.998, 7.263], [6.001, 5.998, 7.264], [-0.002, 1.991, 8.811], [3.999, 1.991, 8.811], [-0.002, 5.994, 8.814], [3.999, 5.994, 8.814], [4.002, 3.992, 10.119], [4.002, 7.995, 10.12], [0.0, 3.992, 10.119], [0.0, 7.995, 10.12], [2.001, 3.986, 11.431], [2.001, 7.986, 11.432], [6.003, 7.986, 11.432], [6.003, 3.985, 11.432], [5.999, 1.984, 13.038], [1.998, 1.984, 13.038], [1.998, 5.986, 13.038], [5.999, 5.986, 13.038], [8.002, 1.98, 14.969], [8.002, 5.982, 14.969], [4.0, 1.98, 14.969], [4.0, 5.982, 14.969], [2.0, 3.983, 15.197], [2.0, 7.985, 15.197], [6.002, 3.983, 15.197], [6.002, 7.985, 15.197], [2.006, 5.984, 17.307], [2.005, 1.982, 17.307], [6.008, 1.982, 17.307], [6.007, 5.984, 17.307], [4.006, 3.983, 17.328], [4.006, 7.985, 17.328], [0.004, 3.983, 17.328], [0.004, 7.985, 17.328], [0.006, 1.982, 19.507], [6.01, 7.986, 19.496], [0.006, 5.984, 19.507], [6.01, 3.984, 19.496], [4.008, 1.982, 19.507], [2.007, 7.986, 19.496], [4.008, 5.984, 19.507], [2.007, 3.984, 19.496], [6.011, 1.983, 21.683], [4.01, 7.986, 21.682], [6.011, 5.985, 21.683], [4.01, 3.984, 21.682], [2.009, 1.983, 21.683], [0.008, 7.986, 21.682], [2.009, 5.985, 21.683], [0.008, 3.984, 21.682], [4.011, 1.983, 23.869], [2.01, 7.986, 23.859], [4.011, 5.985, 23.869], [2.01, 3.984, 23.858], [0.009, 1.983, 23.869], [6.012, 7.986, 23.859], [0.009, 5.985, 23.869], [6.012, 3.984, 23.858]]}, "structure_relaxed_in_r2scan": {"lattice_angstrom": [[8.004, 0.0, 0.0], [0.0, 8.004, 0.0], [0.008, 3.979, 40.426]], "species": ["Au", "Au", "Au", "Au", "Au", "Au", "Au", "Au", "Au", "Au", "Au", "Au", "Au", "Au", "Au", "Au", "In", "In", "In", "In", "P", "P", "P", "P", "Ga", "Ga", "Ga", "Ga", "P", "P", "P", "P", "In", "In", "In", "In", "P", "P", "P", "P", "Ga", "Ga", "Ga", "Ga", "P", "P", "P", "P", "In", "In", "In", "In", "P", "P", "P", "P", "Ga", "Ga", "Ga", "Ga", "P", "P", "P", "P", "In", "In", "In", "In", "P", "P", "P", "P", "Ga", "Ga", "Ga", "Ga", "P", "P", "P", "P", "In", "In", "In", "In", "Au", "Au", "Au", "Au", "Au", "Au", "Au", "Au", "Au", "Au", "Au", "Au", "Au", "Au", "Au", "Au", "Au", "Au", "Au", "Au", "Au", "Au", "Au", "Au", "Au", "Au", "Au", "Au", "Au", "Au", "Au", "Au", "Au", "Au", "Au", "Au", "Au", "Au", "Au", "Au"], "cartesian_positions_angstrom": [[4.004, 0.006, -14.269], [0.002, 0.006, -14.269], [4.004, 4.008, -14.269], [0.002, 4.008, -14.269], [2.003, 6.008, -14.223], [2.003, 2.007, -14.223], [6.005, 2.006, -14.223], [6.005, 6.009, -14.223], [4.003, 6.01, -12.078], [0.001, 6.009, -12.078], [4.003, 2.007, -12.078], [0.001, 2.007, -12.078], [6.004, 4.008, -11.885], [2.002, 4.008, -11.885], [6.004, 0.006, -11.885], [2.002, 0.006, -11.885], [6.004, 6.008, -9.949], [2.002, 6.008, -9.949], [6.004, 2.006, -9.949], [2.002, 2.006, -9.949], [0.001, 6.005, -8.343], [4.003, 6.005, -8.343], [4.003, 2.003, -8.343], [8.005, 2.003, -8.343], [0.001, 0.002, -7.025], [0.001, 4.004, -7.026], [4.003, 8.006, -7.026], [4.003, 4.004, -7.026], [6.004, 0.001, -5.715], [6.004, 4.003, -5.715], [2.002, 8.005, -5.715], [2.002, 4.003, -5.715], [6.003, 6.003, -4.164], [6.003, 2.001, -4.164], [2.001, 6.003, -4.164], [2.001, 2.001, -4.164], [8.004, 6.003, -2.616], [0.0, 2.001, -2.616], [4.002, 6.003, -2.616], [4.002, 2.001, -2.616], [0.0, 0.0, -1.308], [0.0, 4.002, -1.308], [4.002, 8.004, -1.308], [4.002, 4.002, -1.308], [6.003, 0.0, 0.0], [6.003, 4.002, 0.0], [2.001, 8.004, 0.0], [2.001, 4.002, 0.0], [6.003, 6.003, 1.549], [6.003, 2.001, 1.549], [2.001, 6.003, 1.549], [2.001, 2.001, 1.549], [8.004, 6.003, 3.098], [0.0, 2.001, 3.098], [4.002, 6.003, 3.098], [4.002, 2.001, 3.098], [0.0, 0.0, 4.406], [0.0, 4.002, 4.406], [4.002, 8.004, 4.406], [4.002, 4.002, 4.406], [6.003, -0.004, 5.712], [6.003, 4.0, 5.712], [2.001, 8.001, 5.712], [2.001, 4.0, 5.712], [6.002, 1.997, 7.257], [2.0, 1.997, 7.257], [2.0, 5.999, 7.259], [6.002, 5.999, 7.259], [-0.001, 1.993, 8.804], [4.001, 1.994, 8.804], [-0.001, 5.996, 8.806], [4.0, 5.996, 8.805], [4.002, 3.993, 10.11], [4.002, 7.996, 10.11], [-0.001, 3.993, 10.11], [-0.001, 7.996, 10.11], [2.0, 3.991, 11.423], [2.0, 7.993, 11.423], [6.002, 7.993, 11.423], [6.002, 3.991, 11.423], [6.002, 1.989, 13.023], [2.0, 1.989, 13.023], [2.0, 5.991, 13.023], [6.002, 5.991, 13.023], [8.003, 1.984, 14.955], [8.003, 5.986, 14.955], [4.001, 1.984, 14.955], [4.001, 5.986, 14.955], [2.0, 3.985, 15.141], [2.0, 7.987, 15.141], [6.002, 3.985, 15.141], [6.002, 7.987, 15.141], [2.005, 5.985, 17.279], [2.005, 1.983, 17.279], [6.007, 1.983, 17.279], [6.007, 5.985, 17.279], [4.005, 3.984, 17.324], [4.005, 7.986, 17.324], [0.003, 3.984, 17.324], [0.003, 7.986, 17.324], [0.006, 1.983, 19.515], [6.009, 7.986, 19.512], [0.006, 5.985, 19.515], [6.009, 3.984, 19.512], [4.008, 1.983, 19.515], [2.007, 7.986, 19.512], [4.008, 5.985, 19.515], [2.007, 3.984, 19.512], [6.011, 1.983, 21.732], [4.01, 7.986, 21.731], [6.011, 5.985, 21.732], [4.01, 3.984, 21.731], [2.009, 1.983, 21.732], [0.008, 7.986, 21.731], [2.009, 5.985, 21.732], [0.008, 3.984, 21.731], [4.011, 1.983, 23.955], [2.01, 7.986, 23.951], [4.011, 5.985, 23.955], [2.01, 3.984, 23.951], [0.009, 1.983, 23.955], [6.012, 7.986, 23.951], [0.009, 5.985, 23.955], [6.012, 3.984, 23.951]]}}, {"contact_face": "(110)", "contact_strains_percent": [2.9, -3.0], "area_angstrom2": 96.1, "formula": "Au71Ga24In33P48", "electron_barrier_eV": 0.96, "hole_barrier_eV": 0.78, "interface_energy_J_per_m2": 0.35, "rough_electron_barriers_at_the_semiconductors_upper_and_lower_faces_from_the_field_in_its_middle_eV": [1.03, 0.88], "k_mesh": [4, 2, 1], "largest_force_eV_per_angstrom": 0.028, "relaxation_settled": true, "thickest_mixed_layer_angstrom": 0.2, "contact_atoms": 71, "contact_atoms_over_3.6_angstrom_from_the_semiconductors": 45, "structure_from_the_learned_potential": {"lattice_angstrom": [[8.004, 0.0, 0.0], [0.0, 12.006, 0.0], [-2.012, -1.534, 38.834]], "species": ["Au", "Au", "Au", "Au", "Au", "Au", "Au", "Au", "Au", "Au", "Au", "Au", "Au", "Au", "Au", "Au", "Au", "Au", "Au", "Au", "Au", "Au", "Au", "Au", "In", "In", "In", "In", "In", "In", "In", "In", "P", "P", "P", "P", "P", "P", "Ga", "Ga", "Ga", "Ga", "Ga", "Ga", "P", "P", "P", "P", "P", "P", "In", "In", "In", "In", "In", "In", "P", "P", "P", "P", "P", "P", "Ga", "Ga", "Ga", "Ga", "Ga", "Ga", "P", "P", "P", "P", "P", "P", "In", "In", "In", "In", "In", "In", "P", "P", "P", "P", "P", "P", "Ga", "Ga", "Ga", "Ga", "Ga", "Ga", "P", "P", "P", "P", "P", "P", "In", "In", "In", "In", "In", "In", "P", "P", "P", "P", "P", "P", "Ga", "Ga", "Ga", "Ga", "Ga", "Ga", "P", "P", "P", "P", "P", "P", "In", "In", "In", "In", "In", "In", "Au", "Au", "Au", "Au", "Au", "Au", "Au", "In", "Au", "Au", "Au", "Au", "Au", "Au", "Au", "Au", "Au", "Au", "Au", "Au", "Au", "Au", "Au", "Au", "Au", "Au", "Au", "Au", "Au", "Au", "Au", "Au", "Au", "Au", "Au", "Au", "Au", "Au", "Au", "Au", "Au", "Au", "Au", "Au", "Au", "Au", "Au", "Au"], "cartesian_positions_angstrom": [[2.007, 6.445, -15.267], [6.009, 6.444, -15.266], [6.009, 9.571, -15.261], [2.007, 9.571, -15.258], [6.011, 3.454, -15.049], [2.008, 3.454, -15.047], [2.008, 0.562, -15.046], [6.01, 0.563, -15.046], [4.008, 8.006, -13.95], [0.006, 8.005, -13.95], [4.01, 4.937, -13.678], [0.008, 4.938, -13.678], [0.007, 11.078, -13.677], [4.009, 11.077, -13.677], [4.01, 2.006, -13.45], [0.008, 2.006, -13.45], [2.009, 6.486, -12.364], [6.009, 6.486, -12.364], [6.011, 9.522, -12.362], [2.007, 9.522, -12.361], [2.011, 3.577, -12.017], [6.014, 3.578, -12.017], [6.014, 0.428, -12.02], [2.013, 0.428, -12.02], [4.009, 8.004, -11.036], [0.006, 8.001, -11.036], [2.004, 5.348, -9.905], [6.006, 5.348, -9.905], [5.998, 10.67, -9.906], [1.996, 10.671, -9.906], [5.999, 2.003, -9.845], [1.997, 2.003, -9.845], [0.003, 5.93, -8.4], [4.005, 5.93, -8.399], [3.999, 10.09, -8.4], [8.001, 10.09, -8.4], [-0.004, 2.005, -8.288], [3.998, 2.006, -8.288], [-0.0, 0.013, -6.98], [0.002, 4.0, -6.981], [0.007, 8.01, -7.118], [4.002, 12.019, -6.98], [4.005, 4.001, -6.981], [4.009, 8.01, -7.118], [6.004, -0.003, -5.691], [6.006, 4.005, -5.691], [6.009, 8.004, -5.775], [2.001, 12.003, -5.691], [2.004, 4.005, -5.691], [2.007, 8.004, -5.775], [6.003, 10.005, -4.164], [6.003, 2.001, -4.164], [6.003, 6.003, -4.164], [2.001, 10.005, -4.164], [2.001, 2.001, -4.164], [2.001, 6.003, -4.164], [8.004, 10.005, -2.616], [0.0, 2.001, -2.616], [0.0, 6.003, -2.616], [4.002, 10.005, -2.616], [4.002, 2.001, -2.616], [4.002, 6.003, -2.616], [0.0, 0.0, -1.308], [0.0, 4.002, -1.308], [0.0, 8.004, -1.308], [4.002, 12.006, -1.308], [4.002, 4.002, -1.308], [4.002, 8.004, -1.308], [6.003, 0.0, 0.0], [6.003, 4.002, 0.0], [6.003, 8.004, 0.0], [2.001, 12.006, 0.0], [2.001, 4.002, 0.0], [2.001, 8.004, 0.0], [6.003, 10.005, 1.549], [6.003, 2.001, 1.549], [6.003, 6.003, 1.549], [2.001, 10.005, 1.549], [2.001, 2.001, 1.549], [2.001, 6.003, 1.549], [8.004, 10.005, 3.098], [0.0, 2.001, 3.098], [0.0, 6.003, 3.098], [4.002, 10.005, 3.098], [4.002, 2.001, 3.098], [4.002, 6.003, 3.098], [0.0, 0.0, 4.406], [0.0, 4.002, 4.406], [0.0, 8.004, 4.406], [4.002, 12.006, 4.406], [4.002, 4.002, 4.406], [4.002, 8.004, 4.406], [6.005, -0.016, 5.708], [6.004, 4.008, 5.708], [6.004, 7.998, 5.702], [2.001, 11.99, 5.708], [2.001, 4.008, 5.708], [2.001, 7.998, 5.702], [6.006, 1.996, 7.243], [1.994, 1.996, 7.243], [6.0, 9.987, 7.269], [6.001, 6.011, 7.271], [1.998, 6.011, 7.271], [1.998, 9.987, 7.269], [4.0, 1.99, 8.775], [8.002, 1.991, 8.793], [3.999, 9.968, 8.822], [8.001, 9.967, 8.824], [3.999, 6.019, 8.824], [8.001, 6.021, 8.826], [4.004, 3.986, 10.079], [4.003, -0.006, 10.08], [0.001, 3.998, 10.093], [0.0, 11.99, 10.093], [4.0, 7.994, 10.181], [8.002, 7.995, 10.185], [2.01, 3.978, 11.379], [5.999, 3.977, 11.379], [2.008, 11.996, 11.379], [5.998, 11.994, 11.38], [5.999, 7.985, 11.53], [2.001, 7.988, 11.529], [1.996, 1.985, 12.946], [5.999, 1.983, 12.946], [2.059, 5.916, 13.037], [5.939, 5.914, 13.038], [2.057, 10.06, 13.038], [5.934, 10.056, 13.039], [3.998, 7.986, 14.64], [-0.002, 5.152, 14.702], [7.998, 10.808, 14.706], [3.999, 5.042, 14.743], [8.0, 1.972, 14.735], [3.996, 10.921, 14.749], [3.998, 1.972, 14.748], [7.999, 7.98, 14.875], [6.021, 3.511, 16.112], [1.977, 3.512, 16.112], [6.02, 0.433, 16.119], [1.976, 0.433, 16.119], [5.943, 9.456, 16.259], [2.047, 9.457, 16.261], [5.944, 6.506, 16.25], [2.052, 6.508, 16.25], [3.998, 1.964, 17.654], [8.0, 1.964, 17.654], [7.998, 11.016, 17.702], [8.0, 4.937, 17.684], [3.997, 11.052, 17.728], [3.998, 4.898, 17.708], [3.996, 7.991, 17.761], [7.998, 7.991, 17.769], [5.995, 6.452, 19.17], [1.999, 6.452, 19.17], [5.996, 9.53, 19.209], [1.997, 9.531, 19.209], [6.007, 0.496, 19.2], [1.987, 0.496, 19.2], [6.008, 3.425, 19.176], [1.988, 3.425, 19.176], [3.997, 8.011, 20.665], [7.999, 8.011, 20.67], [3.997, 11.024, 20.724], [7.999, 11.017, 20.717], [3.998, 1.946, 20.705], [8.0, 1.946, 20.711], [3.997, 4.928, 20.647], [7.999, 4.936, 20.64], [1.996, 9.542, 22.166], [5.999, 9.542, 22.166], [1.996, 0.479, 22.245], [6.0, 0.479, 22.245], [1.996, 3.412, 22.158], [6.0, 3.412, 22.158], [1.996, 6.47, 22.049], [5.998, 6.47, 22.049]]}, "structure_relaxed_in_r2scan": {"lattice_angstrom": [[8.004, 0.0, 0.0], [0.0, 12.006, 0.0], [-2.016, -1.467, 38.8]], "species": ["Au", "Au", "Au", "Au", "Au", "Au", "Au", "Au", "Au", "Au", "Au", "Au", "Au", "Au", "Au", "Au", "Au", "Au", "Au", "Au", "Au", "Au", "Au", "Au", "In", "In", "In", "In", "In", "In", "In", "In", "P", "P", "P", "P", "P", "P", "Ga", "Ga", "Ga", "Ga", "Ga", "Ga", "P", "P", "P", "P", "P", "P", "In", "In", "In", "In", "In", "In", "P", "P", "P", "P", "P", "P", "Ga", "Ga", "Ga", "Ga", "Ga", "Ga", "P", "P", "P", "P", "P", "P", "In", "In", "In", "In", "In", "In", "P", "P", "P", "P", "P", "P", "Ga", "Ga", "Ga", "Ga", "Ga", "Ga", "P", "P", "P", "P", "P", "P", "In", "In", "In", "In", "In", "In", "P", "P", "P", "P", "P", "P", "Ga", "Ga", "Ga", "Ga", "Ga", "Ga", "P", "P", "P", "P", "P", "P", "In", "In", "In", "In", "In", "In", "Au", "Au", "Au", "Au", "Au", "Au", "Au", "In", "Au", "Au", "Au", "Au", "Au", "Au", "Au", "Au", "Au", "Au", "Au", "Au", "Au", "Au", "Au", "Au", "Au", "Au", "Au", "Au", "Au", "Au", "Au", "Au", "Au", "Au", "Au", "Au", "Au", "Au", "Au", "Au", "Au", "Au", "Au", "Au", "Au", "Au", "Au", "Au"], "cartesian_positions_angstrom": [[2.007, 6.408, -15.274], [6.009, 6.411, -15.28], [6.01, 9.554, -15.274], [2.007, 9.553, -15.275], [6.009, 3.433, -15.027], [2.007, 3.432, -15.02], [2.007, 0.547, -15.034], [6.009, 0.544, -15.032], [4.008, 7.996, -13.976], [0.006, 7.996, -13.976], [4.009, 4.944, -13.675], [0.005, 4.944, -13.675], [0.006, 11.054, -13.682], [4.008, 11.053, -13.682], [4.01, 1.992, -13.448], [0.003, 1.992, -13.448], [2.007, 6.502, -12.374], [6.009, 6.5, -12.384], [6.01, 9.506, -12.375], [2.007, 9.502, -12.376], [2.006, 3.57, -12.041], [6.008, 3.57, -12.042], [6.008, 0.431, -12.051], [2.006, 0.43, -12.047], [4.018, 8.001, -11.003], [-0.004, 8.0, -11.003], [2.004, 5.321, -9.92], [6.006, 5.306, -9.921], [6.003, 10.71, -9.923], [2.001, 10.698, -9.924], [6.003, 2.002, -9.844], [2.001, 2.001, -9.845], [0.002, 5.93, -8.409], [4.005, 5.93, -8.409], [4.003, 10.097, -8.41], [8.003, 10.097, -8.41], [0.001, 2.009, -8.278], [4.001, 2.009, -8.278], [0.001, 0.014, -6.982], [0.002, 4.003, -6.982], [0.002, 8.01, -7.12], [4.001, 12.02, -6.982], [4.003, 4.003, -6.982], [4.004, 8.01, -7.12], [6.003, 0.0, -5.694], [6.004, 4.005, -5.694], [6.005, 8.007, -5.78], [2.001, 12.006, -5.692], [2.002, 4.005, -5.693], [2.003, 8.007, -5.78], [6.003, 10.005, -4.164], [6.003, 2.001, -4.164], [6.003, 6.003, -4.164], [2.001, 10.005, -4.164], [2.001, 2.001, -4.164], [2.001, 6.003, -4.164], [8.004, 10.005, -2.616], [0.0, 2.001, -2.616], [0.0, 6.003, -2.616], [4.002, 10.005, -2.616], [4.002, 2.001, -2.616], [4.002, 6.003, -2.616], [0.0, 0.0, -1.308], [0.0, 4.002, -1.308], [0.0, 8.004, -1.308], [4.002, 12.006, -1.308], [4.002, 4.002, -1.308], [4.002, 8.004, -1.308], [6.003, 0.0, 0.0], [6.003, 4.002, 0.0], [6.003, 8.004, 0.0], [2.001, 12.006, 0.0], [2.001, 4.002, 0.0], [2.001, 8.004, 0.0], [6.003, 10.005, 1.549], [6.003, 2.001, 1.549], [6.003, 6.003, 1.549], [2.001, 10.005, 1.549], [2.001, 2.001, 1.549], [2.001, 6.003, 1.549], [8.004, 10.005, 3.098], [0.0, 2.001, 3.098], [0.0, 6.003, 3.098], [4.002, 10.005, 3.098], [4.002, 2.001, 3.098], [4.002, 6.003, 3.098], [0.0, 0.0, 4.406], [0.0, 4.002, 4.406], [0.0, 8.004, 4.406], [4.002, 12.006, 4.406], [4.002, 4.002, 4.406], [4.002, 8.004, 4.406], [6.003, -0.017, 5.714], [6.004, 4.006, 5.714], [6.003, 7.996, 5.709], [2.0, 11.989, 5.714], [2.0, 4.006, 5.714], [2.001, 7.996, 5.709], [6.006, 1.993, 7.246], [1.994, 1.993, 7.246], [6.0, 9.984, 7.271], [6.0, 6.006, 7.273], [1.999, 6.006, 7.273], [1.999, 9.984, 7.271], [4.0, 1.985, 8.778], [8.002, 1.984, 8.794], [4.0, 9.968, 8.823], [8.001, 9.97, 8.822], [4.0, 6.005, 8.827], [8.002, 6.003, 8.825], [3.998, 3.976, 10.093], [3.998, -0.011, 10.087], [-0.004, 3.985, 10.106], [-0.004, 11.985, 10.102], [3.998, 7.986, 10.175], [8.0, 7.986, 10.168], [2.003, 3.966, 11.393], [5.993, 3.966, 11.393], [2.004, 11.997, 11.384], [5.991, 11.996, 11.384], [6.003, 7.983, 11.514], [1.992, 7.984, 11.514], [2.006, 1.972, 12.99], [5.986, 1.971, 12.99], [2.052, 5.914, 13.033], [5.94, 5.914, 13.033], [2.053, 10.052, 13.03], [5.937, 10.051, 13.03], [3.995, 7.989, 14.649], [-0.006, 5.182, 14.712], [7.997, 10.791, 14.702], [3.996, 5.107, 14.766], [7.998, 1.977, 14.775], [3.995, 10.854, 14.768], [3.996, 1.976, 14.805], [7.996, 7.99, 14.858], [6.018, 3.526, 16.123], [1.973, 3.526, 16.124], [6.016, 0.425, 16.128], [1.974, 0.425, 16.128], [5.952, 9.447, 16.291], [2.037, 9.446, 16.291], [5.945, 6.519, 16.283], [2.045, 6.519, 16.283], [3.994, 1.963, 17.686], [7.996, 1.96, 17.681], [7.996, 11.02, 17.727], [7.997, 4.934, 17.706], [3.994, 11.06, 17.765], [3.995, 4.888, 17.737], [3.995, 7.999, 17.815], [7.996, 8.001, 17.796], [5.997, 6.444, 19.166], [1.991, 6.444, 19.166], [5.998, 9.554, 19.223], [1.99, 9.554, 19.223], [6.006, 0.515, 19.214], [1.982, 0.515, 19.214], [6.006, 3.412, 19.178], [1.982, 3.412, 19.179], [3.994, 8.032, 20.669], [7.996, 8.036, 20.66], [3.994, 11.036, 20.724], [7.996, 11.041, 20.719], [3.994, 1.959, 20.712], [7.996, 1.957, 20.727], [3.994, 4.93, 20.639], [7.996, 4.925, 20.638], [1.991, 9.571, 22.168], [5.996, 9.571, 22.168], [1.995, 0.502, 22.247], [5.992, 0.502, 22.247], [1.994, 3.432, 22.162], [5.993, 3.433, 22.162], [1.989, 6.485, 22.016], [5.998, 6.485, 22.016]]}}, {"contact_face": "(100)", "contact_strains_percent": [2.3, 2.3], "area_angstrom2": 80.1, "formula": "Au61Ga20In27P40", "electron_barrier_eV": 1.08, "hole_barrier_eV": 0.65, "interface_energy_J_per_m2": 0.5, "rough_electron_barriers_at_the_semiconductors_upper_and_lower_faces_from_the_field_in_its_middle_eV": [1.17, 1.0], "k_mesh": [4, 4, 1], "largest_force_eV_per_angstrom": 0.064, "relaxation_settled": true, "thickest_mixed_layer_angstrom": 2.2, "contact_atoms": 61, "contact_atoms_over_3.6_angstrom_from_the_semiconductors": 34, "structure_from_the_learned_potential": {"lattice_angstrom": [[4.002, 8.004, 0.0], [-8.004, 4.002, 0.0], [-3.052, -2.135, 39.424]], "species": ["Au", "Au", "Au", "Au", "Au", "Au", "Au", "Au", "Au", "Au", "In", "Au", "Au", "Au", "Au", "Au", "Au", "Au", "Au", "In", "In", "In", "In", "In", "P", "P", "P", "P", "P", "Ga", "Ga", "Ga", "Ga", "Ga", "P", "P", "P", "P", "P", "In", "In", "In", "In", "In", "P", "P", "P", "P", "P", "Ga", "Ga", "Ga", "Ga", "Ga", "P", "P", "P", "P", "P", "In", "In", "In", "In", "In", "P", "P", "P", "P", "P", "Ga", "Ga", "Ga", "Ga", "Ga", "P", "P", "P", "P", "P", "In", "In", "In", "In", "In", "P", "P", "P", "P", "P", "Ga", "Ga", "Ga", "Ga", "Ga", "P", "P", "P", "P", "P", "In", "Au", "In", "Au", "In", "In", "Au", "Au", "Au", "Au", "In", "In", "Au", "Au", "Au", "Au", "Au", "Au", "Au", "Au", "Au", "Au", "Au", "Au", "Au", "Au", "Au", "Au", "Au", "Au", "Au", "Au", "Au", "Au", "Au", "Au", "Au", "Au", "Au", "Au", "Au", "Au", "Au", "Au", "Au", "Au", "Au", "Au", "Au"], "cartesian_positions_angstrom": [[0.899, 4.358, -14.486], [2.474, 7.38, -14.391], [-2.765, 3.091, -14.346], [-5.685, 4.64, -14.302], [-2.818, 10.0, -14.352], [-1.746, 5.786, -14.321], [-4.478, 7.252, -14.304], [-0.23, 8.539, -14.257], [-0.245, 1.901, -13.452], [0.375, 6.25, -12.594], [-2.495, 7.856, -12.424], [-4.648, 9.595, -12.374], [-4.56, 2.667, -12.339], [-3.972, 5.438, -12.149], [-1.553, 3.947, -11.886], [-6.891, 4.097, -11.749], [1.356, 3.694, -11.79], [2.326, 8.192, -11.652], [-0.37, 8.239, -10.823], [1.94, 5.876, -9.991], [-1.991, 5.871, -9.982], [-2.054, 10.272, -9.902], [-5.975, 5.958, -9.916], [-1.973, 2.171, -9.888], [-4.009, 2.06, -8.334], [-4.057, 9.994, -8.364], [-0.01, 5.976, -8.347], [-3.974, 5.999, -8.344], [0.02, 1.993, -8.309], [-3.999, 4.032, -6.987], [-3.984, 8.006, -7.041], [-0.033, -0.01, -7.026], [0.028, 3.986, -7.007], [-0.004, 8.016, -7.056], [-6.02, 4.0, -5.715], [2.029, 4.003, -5.711], [1.981, 8.001, -5.719], [-1.984, 4.005, -5.706], [-1.991, 8.006, -5.727], [-2.001, 10.005, -4.164], [-6.003, 6.003, -4.164], [2.001, 6.003, -4.164], [-2.001, 2.001, -4.164], [-2.001, 6.003, -4.164], [0.0, 10.005, -2.616], [-4.002, 6.003, -2.616], [-4.002, 10.005, -2.616], [0.0, 2.001, -2.616], [0.0, 6.003, -2.616], [-4.002, 4.002, -1.308], [-4.002, 8.004, -1.308], [0.0, 0.0, -1.308], [0.0, 4.002, -1.308], [0.0, 8.004, -1.308], [-6.003, 4.002, 0.0], [2.001, 4.002, 0.0], [2.001, 8.004, 0.0], [-2.001, 4.002, 0.0], [-2.001, 8.004, 0.0], [-2.001, 10.005, 1.549], [-6.003, 6.003, 1.549], [2.001, 6.003, 1.549], [-2.001, 2.001, 1.549], [-2.001, 6.003, 1.549], [0.0, 10.005, 3.098], [-4.002, 6.003, 3.098], [-4.002, 10.005, 3.098], [0.0, 2.001, 3.098], [0.0, 6.003, 3.098], [-4.002, 4.002, 4.406], [-4.002, 8.004, 4.406], [0.0, 0.0, 4.406], [0.0, 4.002, 4.406], [0.0, 8.004, 4.406], [-6.005, 3.997, 5.706], [2.005, 3.995, 5.703], [2.001, 8.001, 5.71], [-2.0, 3.99, 5.708], [-2.0, 8.0, 5.707], [-1.997, 5.995, 7.26], [-6.009, 6.0, 7.264], [-2.009, 10.003, 7.268], [2.016, 5.994, 7.265], [-2.013, 1.994, 7.279], [-4.002, 5.975, 8.794], [0.012, 5.984, 8.798], [-0.004, 2.007, 8.812], [-0.019, 10.002, 8.824], [-4.0, 9.998, 8.828], [-0.013, 7.977, 10.101], [-4.003, 7.966, 10.111], [-7.97, 4.016, 10.124], [-4.008, 4.003, 10.153], [-0.018, 4.005, 10.149], [2.009, 8.106, 11.396], [-6.006, 7.921, 11.425], [-1.993, 7.852, 11.417], [-5.996, 4.042, 11.477], [-2.023, 4.045, 11.486], [2.122, 6.037, 12.773], [-6.104, 5.994, 12.86], [-1.865, 9.913, 12.846], [-2.201, 5.981, 12.896], [-1.967, 2.07, 13.1], [-4.333, 7.227, 14.545], [-3.854, 9.965, 14.669], [-0.053, 9.795, 14.902], [0.054, 3.006, 14.945], [-2.663, 4.349, 15.022], [-6.447, 4.466, 15.08], [-1.074, 7.145, 15.048], [1.267, 5.605, 15.25], [2.786, 8.459, 15.305], [-2.094, 9.15, 16.898], [-3.318, 6.405, 17.023], [-4.712, 3.755, 17.003], [-5.997, 7.546, 16.992], [-2.054, 2.441, 17.081], [0.669, 7.811, 17.158], [-0.687, 4.974, 17.112], [3.272, 6.452, 17.24], [-4.017, 8.377, 19.008], [-1.355, 7.065, 19.058], [1.281, 5.684, 19.109], [-5.385, 5.696, 18.986], [-2.691, 4.398, 19.081], [0.022, 3.003, 19.046], [-2.675, 11.114, 19.014], [-0.061, 9.765, 19.079], [2.679, 8.482, 19.1], [-3.36, 6.396, 21.06], [-0.68, 5.054, 21.107], [-5.989, 7.709, 21.073], [-4.706, 3.764, 21.058], [-2.015, 2.421, 21.101], [-7.331, 5.078, 21.068], [-2.048, 9.052, 21.046], [0.64, 7.727, 21.058], [-4.671, 10.393, 21.031], [-2.698, 4.412, 23.113], [0.002, 3.094, 23.117], [-5.354, 5.729, 23.108], [-0.072, 9.71, 23.004], [2.623, 8.366, 23.041], [-2.716, 11.074, 23.093], [-1.318, 7.066, 23.067], [1.366, 5.785, 23.082], [-3.962, 8.408, 23.098]]}, "structure_relaxed_in_r2scan": {"lattice_angstrom": [[4.002, 8.004, 0.0], [-8.004, 4.002, 0.0], [-3.063, -2.135, 39.409]], "species": ["Au", "Au", "Au", "Au", "Au", "Au", "Au", "Au", "Au", "Au", "In", "Au", "Au", "Au", "Au", "Au", "Au", "Au", "Au", "In", "In", "In", "In", "In", "P", "P", "P", "P", "P", "Ga", "Ga", "Ga", "Ga", "Ga", "P", "P", "P", "P", "P", "In", "In", "In", "In", "In", "P", "P", "P", "P", "P", "Ga", "Ga", "Ga", "Ga", "Ga", "P", "P", "P", "P", "P", "In", "In", "In", "In", "In", "P", "P", "P", "P", "P", "Ga", "Ga", "Ga", "Ga", "Ga", "P", "P", "P", "P", "P", "In", "In", "In", "In", "In", "P", "P", "P", "P", "P", "Ga", "Ga", "Ga", "Ga", "Ga", "P", "P", "P", "P", "P", "In", "Au", "In", "Au", "In", "In", "Au", "Au", "Au", "Au", "In", "In", "Au", "Au", "Au", "Au", "Au", "Au", "Au", "Au", "Au", "Au", "Au", "Au", "Au", "Au", "Au", "Au", "Au", "Au", "Au", "Au", "Au", "Au", "Au", "Au", "Au", "Au", "Au", "Au", "Au", "Au", "Au", "Au", "Au", "Au", "Au", "Au", "Au"], "cartesian_positions_angstrom": [[0.861, 4.263, -14.521], [2.541, 7.468, -14.414], [-2.693, 3.049, -14.39], [-5.753, 4.648, -14.35], [-2.807, 9.991, -14.406], [-1.745, 5.754, -14.361], [-4.502, 7.227, -14.36], [-0.215, 8.557, -14.32], [-0.248, 1.906, -13.331], [0.439, 6.269, -12.728], [-2.498, 7.834, -12.526], [-4.646, 9.608, -12.432], [-4.562, 2.681, -12.419], [-3.996, 5.432, -12.228], [-1.608, 3.965, -11.877], [-6.881, 4.061, -11.72], [1.351, 3.751, -11.761], [2.296, 8.151, -11.6], [-0.421, 8.204, -10.906], [1.948, 5.848, -9.972], [-1.993, 5.87, -9.963], [-2.006, 10.256, -9.885], [-6.016, 5.974, -9.908], [-1.967, 2.164, -9.867], [-3.995, 2.078, -8.304], [-4.038, 9.988, -8.376], [-0.004, 5.971, -8.337], [-3.988, 6.002, -8.36], [0.014, 1.993, -8.277], [-4.003, 4.047, -6.979], [-3.988, 8.004, -7.047], [-0.033, -0.021, -7.024], [0.02, 3.989, -6.989], [-0.002, 8.015, -7.053], [-6.026, 4.003, -5.715], [2.03, 4.004, -5.713], [1.98, 7.999, -5.72], [-1.992, 4.009, -5.701], [-1.996, 8.004, -5.734], [-2.001, 10.005, -4.164], [-6.003, 6.003, -4.164], [2.001, 6.003, -4.164], [-2.001, 2.001, -4.164], [-2.001, 6.003, -4.164], [0.0, 10.005, -2.616], [-4.002, 6.003, -2.616], [-4.002, 10.005, -2.616], [0.0, 2.001, -2.616], [0.0, 6.003, -2.616], [-4.002, 4.002, -1.308], [-4.002, 8.004, -1.308], [0.0, 0.0, -1.308], [0.0, 4.002, -1.308], [0.0, 8.004, -1.308], [-6.003, 4.002, 0.0], [2.001, 4.002, 0.0], [2.001, 8.004, 0.0], [-2.001, 4.002, 0.0], [-2.001, 8.004, 0.0], [-2.001, 10.005, 1.549], [-6.003, 6.003, 1.549], [2.001, 6.003, 1.549], [-2.001, 2.001, 1.549], [-2.001, 6.003, 1.549], [0.0, 10.005, 3.098], [-4.002, 6.003, 3.098], [-4.002, 10.005, 3.098], [0.0, 2.001, 3.098], [0.0, 6.003, 3.098], [-4.002, 4.002, 4.406], [-4.002, 8.004, 4.406], [0.0, 0.0, 4.406], [0.0, 4.002, 4.406], [0.0, 8.004, 4.406], [-6.007, 3.995, 5.713], [2.004, 3.996, 5.708], [2.001, 8.0, 5.716], [-2.001, 3.991, 5.713], [-2.001, 8.005, 5.713], [-1.993, 5.997, 7.259], [-6.012, 5.999, 7.266], [-2.005, 10.003, 7.279], [2.019, 5.993, 7.266], [-2.016, 1.992, 7.282], [-3.999, 5.975, 8.795], [0.015, 5.983, 8.803], [-0.007, 2.001, 8.821], [-0.015, 10.003, 8.843], [-4.001, 9.997, 8.842], [-0.001, 7.972, 10.11], [-4.002, 7.958, 10.11], [-7.975, 4.013, 10.141], [-4.008, 4.013, 10.161], [-0.027, 4.001, 10.142], [2.007, 8.102, 11.429], [-6.015, 7.905, 11.413], [-1.99, 7.86, 11.408], [-5.999, 4.046, 11.479], [-2.019, 4.039, 11.482], [2.112, 6.006, 12.778], [-6.133, 5.995, 12.88], [-1.864, 9.912, 12.846], [-2.155, 5.984, 12.898], [-2.002, 2.083, 13.11], [-4.299, 7.224, 14.481], [-3.879, 9.975, 14.655], [-0.071, 9.871, 14.924], [0.053, 2.976, 14.986], [-2.646, 4.394, 15.06], [-6.432, 4.436, 15.079], [-1.04, 7.183, 15.047], [1.278, 5.62, 15.294], [2.79, 8.459, 15.361], [-2.094, 9.153, 16.932], [-3.306, 6.444, 16.982], [-4.699, 3.769, 17.042], [-5.997, 7.535, 17.009], [-2.054, 2.456, 17.104], [0.66, 7.811, 17.194], [-0.691, 4.994, 17.133], [3.288, 6.451, 17.26], [-4.026, 8.37, 19.004], [-1.346, 7.064, 19.054], [1.285, 5.677, 19.111], [-5.371, 5.705, 19.0], [-2.693, 4.422, 19.08], [0.029, 3.001, 19.034], [-2.658, 11.131, 19.019], [-0.058, 9.778, 19.102], [2.699, 8.5, 19.087], [-3.366, 6.4, 21.043], [-0.68, 5.03, 21.079], [-5.995, 7.699, 21.066], [-4.69, 3.789, 21.055], [-2.0, 2.435, 21.08], [-7.324, 5.086, 21.066], [-2.065, 9.049, 20.994], [0.654, 7.73, 21.021], [-4.658, 10.397, 20.983], [-2.678, 4.407, 23.097], [-0.008, 3.099, 23.108], [-5.352, 5.718, 23.094], [-0.087, 9.718, 22.915], [2.628, 8.352, 22.956], [-2.716, 11.055, 23.048], [-1.327, 7.054, 22.978], [1.372, 5.765, 22.991], [-3.95, 8.429, 23.049]]}}, {"contact_face": "(100)", "contact_strains_percent": [-3.0, -3.0], "area_angstrom2": 80.1, "formula": "Au70Ga20In25P40", "electron_barrier_eV": 0.94, "hole_barrier_eV": 0.79, "interface_energy_J_per_m2": 0.43, "k_mesh": [4, 4, 1], "largest_force_eV_per_angstrom": 0.027, "relaxation_settled": true, "thickest_mixed_layer_angstrom": 0.0, "contact_atoms": 70, "contact_atoms_over_3.6_angstrom_from_the_semiconductors": 50, "structure_from_the_learned_potential": {"lattice_angstrom": [[4.002, 8.004, 0.0], [-8.004, 4.002, 0.0], [-3.586, -3.048, 40.5]], "species": ["Au", "Au", "Au", "Au", "Au", "Au", "Au", "Au", "Au", "Au", "Au", "Au", "Au", "Au", "Au", "Au", "Au", "Au", "Au", "Au", "In", "In", "In", "In", "In", "P", "P", "P", "P", "P", "Ga", "Ga", "Ga", "Ga", "Ga", "P", "P", "P", "P", "P", "In", "In", "In", "In", "In", "P", "P", "P", "P", "P", "Ga", "Ga", "Ga", "Ga", "Ga", "P", "P", "P", "P", "P", "In", "In", "In", "In", "In", "P", "P", "P", "P", "P", "Ga", "Ga", "Ga", "Ga", "Ga", "P", "P", "P", "P", "P", "In", "In", "In", "In", "In", "P", "P", "P", "P", "P", "Ga", "Ga", "Ga", "Ga", "Ga", "P", "P", "P", "P", "P", "In", "In", "In", "In", "In", "Au", "Au", "Au", "Au", "Au", "Au", "Au", "Au", "Au", "Au", "Au", "Au", "Au", "Au", "Au", "Au", "Au", "Au", "Au", "Au", "Au", "Au", "Au", "Au", "Au", "Au", "Au", "Au", "Au", "Au", "Au", "Au", "Au", "Au", "Au", "Au", "Au", "Au", "Au", "Au", "Au", "Au", "Au", "Au", "Au", "Au", "Au", "Au", "Au", "Au"], "cartesian_positions_angstrom": [[-6.603, 3.822, -14.425], [2.622, 8.191, -14.421], [-0.23, 8.566, -14.37], [-3.751, 3.448, -14.374], [2.179, 5.39, -14.35], [-6.164, 6.622, -14.353], [-0.938, 3.024, -14.32], [-3.045, 8.99, -14.318], [-3.358, 6.234, -14.206], [-0.628, 5.779, -14.202], [-1.376, 10.331, -12.34], [-2.608, 1.688, -12.338], [-4.946, 5.018, -12.165], [0.958, 7.002, -12.165], [0.219, 1.367, -12.144], [-4.203, 10.655, -12.138], [-4.614, 7.862, -11.951], [-1.826, 7.567, -11.939], [-2.163, 4.452, -11.939], [0.626, 4.159, -11.943], [-6.044, 6.256, -10.01], [2.048, 5.771, -10.006], [-2.028, 9.61, -9.895], [-1.979, 2.415, -9.888], [-2.002, 6.013, -9.77], [0.011, 2.062, -8.354], [-4.005, 2.006, -8.366], [-4.01, 9.955, -8.349], [0.07, 5.998, -8.326], [-4.073, 6.018, -8.324], [-4.055, 4.0, -7.032], [-4.0, 7.991, -6.983], [0.003, 0.006, -7.078], [0.006, 4.025, -6.985], [0.059, 8.017, -7.033], [-6.031, 4.001, -5.721], [2.005, 4.002, -5.691], [2.036, 8.006, -5.722], [-2.026, 4.004, -5.726], [-1.969, 8.002, -5.725], [-2.001, 10.005, -4.164], [-6.003, 6.003, -4.164], [2.001, 6.003, -4.164], [-2.001, 2.001, -4.164], [-2.001, 6.003, -4.164], [0.0, 10.005, -2.616], [-4.002, 6.003, -2.616], [-4.002, 10.005, -2.616], [0.0, 2.001, -2.616], [0.0, 6.003, -2.616], [-4.002, 4.002, -1.308], [-4.002, 8.004, -1.308], [0.0, 0.0, -1.308], [0.0, 4.002, -1.308], [0.0, 8.004, -1.308], [-6.003, 4.002, 0.0], [2.001, 4.002, 0.0], [2.001, 8.004, 0.0], [-2.001, 4.002, 0.0], [-2.001, 8.004, 0.0], [-2.001, 10.005, 1.549], [-6.003, 6.003, 1.549], [2.001, 6.003, 1.549], [-2.001, 2.001, 1.549], [-2.001, 6.003, 1.549], [0.0, 10.005, 3.098], [-4.002, 6.003, 3.098], [-4.002, 10.005, 3.098], [0.0, 2.001, 3.098], [0.0, 6.003, 3.098], [-4.002, 4.002, 4.406], [-4.002, 8.004, 4.406], [0.0, 0.0, 4.406], [0.0, 4.002, 4.406], [0.0, 8.004, 4.406], [-6.003, 3.989, 5.704], [2.004, 4.002, 5.71], [2.0, 7.996, 5.711], [-2.001, 4.003, 5.705], [-2.0, 7.999, 5.715], [-5.991, 5.993, 7.243], [-2.019, 2.003, 7.249], [-1.989, 5.997, 7.268], [-2.018, 10.002, 7.269], [2.002, 6.0, 7.272], [-0.0, 1.995, 8.763], [-3.998, 5.96, 8.812], [-4.014, 2.025, 8.818], [0.005, 6.025, 8.83], [-4.008, 9.968, 8.834], [0.022, 3.985, 10.073], [-0.011, 0.008, 10.076], [-0.009, 8.053, 10.132], [-3.996, 7.931, 10.13], [-4.008, 3.995, 10.172], [2.014, 8.064, 11.41], [-6.014, 7.921, 11.424], [-1.942, 3.984, 11.436], [-6.057, 4.005, 11.453], [-2.004, 7.962, 11.465], [1.997, 5.996, 12.863], [-2.43, 9.996, 12.953], [-1.598, 5.939, 13.021], [-1.736, 2.038, 13.076], [-6.244, 5.96, 13.118], [-4.426, 9.964, 15.028], [0.184, 3.523, 15.046], [-0.12, 0.754, 15.045], [0.474, 6.306, 15.045], [-2.593, 3.938, 15.196], [-4.989, 7.186, 15.236], [-5.31, 4.354, 15.265], [1.024, 9.096, 15.271], [-1.655, 9.551, 15.425], [-2.289, 6.782, 15.431], [2.261, 7.507, 17.291], [1.81, 4.774, 17.302], [-2.992, 11.202, 17.408], [-0.954, 5.096, 17.418], [-1.358, 2.32, 17.433], [-6.589, 5.98, 17.447], [-0.528, 7.91, 17.466], [-3.411, 8.388, 17.466], [-4.152, 2.764, 17.507], [-3.784, 5.546, 17.522], [-2.159, 6.754, 19.63], [-2.566, 3.946, 19.644], [1.036, 9.136, 19.61], [0.65, 6.337, 19.577], [-4.978, 7.172, 19.625], [-5.386, 4.36, 19.647], [-1.777, 9.561, 19.627], [0.236, 3.551, 19.604], [-0.18, 0.749, 19.603], [-4.578, 9.968, 19.58], [-3.777, 5.558, 21.815], [-4.18, 2.754, 21.816], [-0.563, 7.957, 21.79], [-0.968, 5.153, 21.786], [-6.581, 5.957, 21.802], [-2.974, 11.164, 21.806], [-3.367, 8.366, 21.798], [-1.38, 2.347, 21.794], [2.236, 7.552, 21.778], [1.835, 4.756, 21.777], [-5.394, 4.346, 24.016], [-1.76, 9.574, 24.01], [-2.169, 6.77, 23.967], [-2.596, 3.95, 23.979], [-0.175, 0.748, 23.985], [-4.555, 9.967, 23.969], [-4.977, 7.152, 23.969], [1.024, 9.164, 23.984], [0.636, 6.367, 23.943], [0.219, 3.546, 23.949]]}, "structure_relaxed_in_r2scan": {"lattice_angstrom": [[4.002, 8.004, 0.0], [-8.004, 4.002, 0.0], [-3.556, -3.03, 40.567]], "species": ["Au", "Au", "Au", "Au", "Au", "Au", "Au", "Au", "Au", "Au", "Au", "Au", "Au", "Au", "Au", "Au", "Au", "Au", "Au", "Au", "In", "In", "In", "In", "In", "P", "P", "P", "P", "P", "Ga", "Ga", "Ga", "Ga", "Ga", "P", "P", "P", "P", "P", "In", "In", "In", "In", "In", "P", "P", "P", "P", "P", "Ga", "Ga", "Ga", "Ga", "Ga", "P", "P", "P", "P", "P", "In", "In", "In", "In", "In", "P", "P", "P", "P", "P", "Ga", "Ga", "Ga", "Ga", "Ga", "P", "P", "P", "P", "P", "In", "In", "In", "In", "In", "P", "P", "P", "P", "P", "Ga", "Ga", "Ga", "Ga", "Ga", "P", "P", "P", "P", "P", "In", "In", "In", "In", "In", "Au", "Au", "Au", "Au", "Au", "Au", "Au", "Au", "Au", "Au", "Au", "Au", "Au", "Au", "Au", "Au", "Au", "Au", "Au", "Au", "Au", "Au", "Au", "Au", "Au", "Au", "Au", "Au", "Au", "Au", "Au", "Au", "Au", "Au", "Au", "Au", "Au", "Au", "Au", "Au", "Au", "Au", "Au", "Au", "Au", "Au", "Au", "Au", "Au", "Au"], "cartesian_positions_angstrom": [[-6.612, 3.817, -14.467], [2.616, 8.183, -14.456], [-0.242, 8.561, -14.406], [-3.756, 3.444, -14.417], [2.163, 5.382, -14.37], [-6.161, 6.606, -14.378], [-0.93, 3.005, -14.353], [-3.072, 8.995, -14.335], [-3.369, 6.229, -14.215], [-0.63, 5.767, -14.218], [-1.388, 10.34, -12.345], [-2.601, 1.676, -12.34], [-4.949, 5.014, -12.157], [0.956, 6.995, -12.164], [0.222, 1.37, -12.114], [-4.207, 10.658, -12.116], [-4.62, 7.859, -11.912], [-1.833, 7.565, -11.931], [-2.152, 4.446, -11.937], [0.641, 4.155, -11.93], [-6.035, 6.244, -9.991], [2.048, 5.783, -9.993], [-2.022, 9.567, -9.895], [-1.976, 2.466, -9.891], [-1.995, 5.998, -9.76], [0.012, 2.053, -8.35], [-3.999, 2.004, -8.364], [-4.007, 9.961, -8.343], [0.082, 5.998, -8.309], [-4.074, 6.015, -8.31], [-4.055, 3.992, -7.03], [-4.003, 7.993, -6.983], [0.004, 0.004, -7.068], [0.007, 4.02, -6.984], [0.06, 8.019, -7.031], [-6.031, 4.001, -5.717], [2.003, 4.003, -5.686], [2.036, 8.007, -5.718], [-2.029, 4.003, -5.726], [-1.967, 8.004, -5.726], [-2.001, 10.005, -4.164], [-6.003, 6.003, -4.164], [2.001, 6.003, -4.164], [-2.001, 2.001, -4.164], [-2.001, 6.003, -4.164], [0.0, 10.005, -2.616], [-4.002, 6.003, -2.616], [-4.002, 10.005, -2.616], [0.0, 2.001, -2.616], [0.0, 6.003, -2.616], [-4.002, 4.002, -1.308], [-4.002, 8.004, -1.308], [0.0, 0.0, -1.308], [0.0, 4.002, -1.308], [0.0, 8.004, -1.308], [-6.003, 4.002, 0.0], [2.001, 4.002, 0.0], [2.001, 8.004, 0.0], [-2.001, 4.002, 0.0], [-2.001, 8.004, 0.0], [-2.001, 10.005, 1.549], [-6.003, 6.003, 1.549], [2.001, 6.003, 1.549], [-2.001, 2.001, 1.549], [-2.001, 6.003, 1.549], [0.0, 10.005, 3.098], [-4.002, 6.003, 3.098], [-4.002, 10.005, 3.098], [0.0, 2.001, 3.098], [0.0, 6.003, 3.098], [-4.002, 4.002, 4.406], [-4.002, 8.004, 4.406], [0.0, 0.0, 4.406], [0.0, 4.002, 4.406], [0.0, 8.004, 4.406], [-6.005, 3.99, 5.705], [2.003, 4.005, 5.711], [1.999, 7.996, 5.712], [-2.001, 4.005, 5.706], [-2.002, 8.001, 5.717], [-5.991, 5.994, 7.242], [-2.018, 2.002, 7.247], [-1.989, 5.996, 7.268], [-2.017, 10.003, 7.27], [2.004, 6.0, 7.274], [0.0, 1.997, 8.758], [-4.0, 5.96, 8.807], [-4.012, 2.028, 8.811], [0.005, 6.027, 8.824], [-4.006, 9.969, 8.836], [0.019, 3.985, 10.064], [-0.011, 0.011, 10.072], [-0.016, 8.055, 10.123], [-3.992, 7.93, 10.125], [-4.009, 3.995, 10.162], [2.007, 8.074, 11.388], [-6.017, 7.921, 11.404], [-1.946, 3.991, 11.422], [-6.052, 4.01, 11.443], [-2.003, 7.97, 11.455], [2.013, 6.0, 12.847], [-2.475, 10.0, 12.95], [-1.565, 5.947, 13.011], [-1.765, 2.042, 13.056], [-6.24, 5.97, 13.092], [-4.426, 9.975, 15.021], [0.182, 3.52, 15.028], [-0.12, 0.77, 15.003], [0.467, 6.303, 15.019], [-2.606, 3.928, 15.152], [-4.993, 7.186, 15.21], [-5.314, 4.355, 15.228], [1.018, 9.094, 15.257], [-1.654, 9.554, 15.416], [-2.312, 6.76, 15.42], [2.266, 7.512, 17.283], [1.813, 4.773, 17.303], [-2.982, 11.224, 17.418], [-0.967, 5.077, 17.422], [-1.365, 2.31, 17.436], [-6.582, 5.992, 17.45], [-0.534, 7.902, 17.479], [-3.41, 8.385, 17.49], [-4.158, 2.765, 17.532], [-3.786, 5.542, 17.55], [-2.161, 6.763, 19.647], [-2.561, 3.943, 19.663], [1.046, 9.125, 19.613], [0.65, 6.336, 19.576], [-4.982, 7.178, 19.644], [-5.385, 4.352, 19.664], [-1.772, 9.559, 19.638], [0.236, 3.549, 19.614], [-0.173, 0.745, 19.618], [-4.58, 9.976, 19.579], [-3.776, 5.557, 21.845], [-4.171, 2.751, 21.847], [-0.56, 7.958, 21.807], [-0.969, 5.155, 21.8], [-6.569, 5.958, 21.829], [-2.964, 11.158, 21.826], [-3.366, 8.37, 21.818], [-1.371, 2.346, 21.815], [2.24, 7.552, 21.79], [1.84, 4.766, 21.79], [-5.389, 4.346, 24.064], [-1.746, 9.577, 24.042], [-2.165, 6.768, 23.995], [-2.588, 3.947, 24.019], [-0.159, 0.754, 24.014], [-4.538, 9.978, 23.996], [-4.965, 7.158, 24.004], [1.036, 9.164, 24.01], [0.645, 6.374, 23.971], [0.233, 3.55, 23.976]]}}], "notes_on_the_results": {"notes": ["in 1 of its 4 cells the two crystals have mixed, so the interface isn't abrupt: the barrier there is that of the mixed layer found, and not of the contact's own crystal and face, and the interface energy includes the heat of that reaction, as far as this thin cell and short search let it go", "the search could add or remove atoms at the chemical potentials given, as if from a reservoir, and the interface energy includes what that gained; had the two crystals been their only source, with pure elements left over or the alloy's proportions shifted, the same cells would give 0.59 J/m², or less if those elements reacted in turn", "along (001) this ordered alloy is a stack of pure planes, and the search tried only three of each face's four endings, so which parent compound's layer meets the contact, and a surplus of up to a plane, may come from that limit or from only a slight preference"]}, "run_times": ["structure search with the learned potential PET-MAD, 5 runs (83 to 176 atoms): 345 to 911 s each on 16 vCPUs (AMD EPYC, Intel Xeon).", "r²SCAN relaxation in our DFT code, 4 runs (124 to 176 atoms): 182 to 346 s each on 16 vCPUs (AMD EPYC).", "r²SCAN single point in our DFT code (124 atoms): 818 s on 16 vCPUs (AMD EPYC).", "r²SCAN single point in our DFT code, 3 runs (148 to 176 atoms): 229 to 408 s each on 60 vCPUs (Intel Xeon)."]}